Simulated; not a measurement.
{"formula": "CoSbS", "space_group": "Pbca", "property": "Seebeck coefficient against doping and temperature", "of": {"carriers": "holes"}, "method": {"name": "Boltzmann equation at a constant relaxation time, on HSE06's bands with spin–orbit coupling, as our own script fitted them to its levels and r²SCAN's", "program": "The DFT code and BoltzTraP2 26.3.1", "known_error": "In our tests on 16 doped crystals with gaps under 1 eV in r²SCAN, it missed 66 measured coefficients by 20 μV/K in the median, and nine in ten by under 70."}, "notes": ["BoltzTraP2 interpolated the bands from 483 k-points that symmetry leaves distinct, and misses further points near the edges by about 2 meV.", "Each mass is that of one parabolic band with as many holes and the same conductivity or Seebeck coefficient. Those are of the holes alone, and count the undoped crystal's own among them.", "The values without an axis are for grains of all orientations side by side.", "While one sign of carrier conducts, the coefficient depends on how the relaxation time changes with energy, and not on its length. The second set of values has scattering in proportion to the density of states, which in doped crystals missed measurements by more, nearly always falling short, and sometimes had the wrong sign.", "The highest power factor is sought among the dopings of 10¹⁷ to 10²¹ per cm³ that give the coefficient the carriers' own sign, and leave the Fermi level within 0.5 eV of the gap.", "Doping only moves the Fermi level in the static crystal's bands, which is crude at 10²¹ per cm³. Phonon drag and polarons are left out, and whether the crystal can be so doped or so heated isn't calculated."], "caution": "Some of these results are doubtful; see the notes after them.", "values": {"net_doping_per_cm3": [1e+18, 1e+19, 1e+20, 1e+21], "seebeck_coefficient_microvolt_per_K": {"300 K": [592, 394, 204, 69], "600 K": [686, 488, 293, 122], "900 K": [716, 539, 342, 156]}, "seebeck_coefficient_with_scattering_by_density_of_states_microvolt_per_K": {"300 K": [538, 342, 158, 37], "600 K": [632, 434, 240, 78], "900 K": [676, 488, 292, 116]}, "seebeck_coefficient_by_axis_microvolt_per_K": {"a": {"300 K": [593, 396, 204, 60], "600 K": [680, 482, 286, 112], "900 K": [698, 533, 337, 154]}, "b": {"300 K": [646, 449, 264, 125], "600 K": [772, 574, 377, 180], "900 K": [779, 605, 406, 200]}, "c": {"300 K": [583, 386, 194, 50], "600 K": [664, 466, 270, 92], "900 K": [697, 509, 312, 124]}}, "conductivity_over_relaxation_time_1e18_per_ohm_m_s": {"300 K": [0.035, 0.35, 3.3, 28], "600 K": [0.03, 0.3, 2.9, 26], "900 K": [0.027, 0.26, 2.6, 24]}, "conductivity_over_relaxation_time_by_axis_1e18_per_ohm_m_s": {"a": {"300 K": [0.034, 0.34, 3.2, 26], "600 K": [0.028, 0.28, 2.8, 23], "900 K": [0.025, 0.24, 2.4, 21]}, "b": {"300 K": [0.0089, 0.09, 0.94, 18], "600 K": [0.014, 0.14, 1.5, 21], "900 K": [0.019, 0.18, 1.9, 22]}, "c": {"300 K": [0.061, 0.61, 5.7, 40], "600 K": [0.047, 0.46, 4.5, 34], "900 K": [0.038, 0.37, 3.6, 28]}}, "undoped_seebeck_coefficient_microvolt_per_K": {"900 K": 208}, "undoped_seebeck_coefficient_with_scattering_by_density_of_states_microvolt_per_K": {"900 K": 465}, "undoped_seebeck_coefficient_by_axis_microvolt_per_K": {"a": {"900 K": -36}, "b": {"900 K": 197}, "c": {"900 K": 468}}, "undoped_conductivity_over_relaxation_time_1e18_per_ohm_m_s": {"900 K": 0.0057}, "undoped_conductivity_over_relaxation_time_by_axis_1e18_per_ohm_m_s": {"a": {"900 K": 0.0066}, "b": {"900 K": 0.0041}, "c": {"900 K": 0.0064}}, "undoped_carriers_of_each_sign_per_cm3": {"900 K": 1.4e+17}, "fermi_level_below_the_valence_band_top_eV": {"300 K": [-0.11, -0.05, 0.01, 0.14], "600 K": [-0.29, -0.17, -0.04, 0.13], "900 K": [-0.48, -0.3, -0.12, 0.1]}, "conductivity_mass_in_electron_masses": {"300 K": [0.81, 0.82, 0.85, 1.0], "600 K": [0.95, 0.95, 0.97, 1.1], "900 K": [1.1, 1.1, 1.1, 1.2]}, "seebeck_mass_in_electron_masses": {"300 K": [2.1, 2.1, 2.1, 2.4], "600 K": [2.2, 2.2, 2.2, 2.3], "900 K": [2.2, 2.2, 2.2, 2.2]}, "highest_power_factor_over_relaxation_time_1e10_W_per_m_K2_s": {"300 K": 15, "600 K": 39, "900 K": 58}, "doping_at_that_power_factor_per_cm3": {"300 K": 3e+20, "600 K": 7e+20, "900 K": 9e+20}, "seebeck_coefficient_at_that_power_factor_microvolt_per_K": {"300 K": 134, "600 K": 147, "900 K": 165}, "gap_of_these_bands_eV": 1.32}, "structure": {"cell": {"a": 5.822, "b": 5.947, "c": 11.643}, "sites": [["Co", "8c", 0.0138, 0.166, 0.1155], ["Sb", "8c", 0.1195, 0.0499, 0.3201], ["S", "8c", 0.1319, 0.6883, 0.5652]], "relaxed_in": "r²SCAN", "starting_structure": "a measured one from the Crystallography Open Database"}, "ground_state": {"method": "r²SCAN", "program": "dft", "energy_above_hull_meV_per_atom": 0, "magnetic_order": "none"}, "notes_on_the_results": {"notes": ["The bands are r²SCAN's, corrected by a fit to HSE06's own levels at 59 k-points. Near the edges the fit misses a point that is left out of it by about 23 meV, on average.", "The bands have a gap of 1.32 eV, against a gap of 0.65 eV in r²SCAN with spin–orbit coupling.", "Within 0.3 eV of their top, the valence bands have maxima at a point near k = (0, 0, 0.39) (2 valleys) and at a point near k = (0.33, 0.38, 0) (4 valleys, 0.20 eV lower). Here k is in the reciprocal axes of the conventional cell. Near the valence band's top the fit misses one of HSE06's own levels by 65 meV, so a valley there may be only the fit's, and the holes' masses and coefficients may be well off. Near the conduction band's bottom the fit misses one of HSE06's own levels by 140 meV. Valleys with a barrier of under 15 meV between them count as one.", "The undoped crystal's own electrons and holes change the coefficient by 10 μV/K or more up to 10¹⁸ per cm³ at 900 K, and the second set's often at heavier doping and lower temperature too. Those values hang on the gap, and on giving electrons and holes the same relaxation time.", "The undoped values hang on the gap, and the coefficient above all on the assumption that electrons and holes have the same relaxation time. At 300 and 600 K the gap is too wide for the sums to give them.", "The remaining notes are on the crystal's structure and ground state.", "Without spin–orbit coupling, a narrow gap in r²SCAN of a compound of Sb, Te, Hg or Tl can be too wide as well as too narrow."]}, "run_times": {"this_property": ["r²SCAN+SOC single point with band energies, 15 runs (24 atoms, 48 k-points): from 28 s (bands at 5 k-points) to 75 s (bands at 42 k-points) on 16 vCPUs (AMD EPYC), summing to 15 min.", "Gaussian-process model of a hybrid's correction to the bands, 5 runs: 2 to 5 s each on 4 vCPUs (AMD EPYC), summing to 18 s.", "HSE06+SOC single point with band energies, 9 runs (24 atoms, 8 k-points, bands at 6 k-points, light settings): 2.0 to 3.0 min each on 32 vCPUs (AMD EPYC), summing to 21 min.", "BoltzTraP2, band interpolation and Boltzmann transport (24 atoms, 18 bands, 483 irreducible k-points): 12 s on 4 vCPUs (AMD EPYC).", "BoltzTraP2, band interpolation and search for valleys (24 atoms, 18 bands, 483 irreducible k-points): 9 s on 4 vCPUs (AMD EPYC).", "Together these used 15 vCPU-hours."]}}